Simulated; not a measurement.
{"reaction": "[Zr(vinyl)4]2 → 2 Zr(vinyl)4", "what": "Splitting the dimer of tetravinylzirconium, in the gas", "ligands": {"vinyl": "vinyl"}, "about": "Each species is calculated as one uncharged molecule in vacuum, in its lowest form found, whatever its form in a real solid, liquid or vapour. Molecules are chosen to fill series, and some have never been made.", "series": ["Splitting the dimer of M(vinyl)4, in the gas", "Splitting the dimer of ZrZ4, in the gas"], "method": {"program": "The DFT code, in Gaussian basis sets, with all electrons and scalar relativity (X2C).", "structures": "Shapes, conformers and spins were searched with the learned potential OrbMol-v2. The lowest few of each spin were then relaxed in PBE0-D3(BJ), which also gave the harmonic vibrations. That used x2c-TZVPPall on C and H, and the energies' basis on other atoms.", "energies": "Single points on those structures, each with a search for lower electronic states, in x2c-TZVPPall (quadruple zeta from K on) with added diffuse functions, and with no counterpoise correction. Open shells are unrestricted, and so is a singlet where that lowers it. Each species has the spin that is lowest in ωB97M-V, which is the main method. ωB97M(2) is a double hybrid.", "thermal_terms": "An ideal gas at 1 bar, of rigid rotors with PBE0-D3(BJ)'s unscaled harmonic vibrations. The entropy of modes under about 100 cm⁻¹ is damped by Grimme's formula. Only one conformer counts, so entropies and free energies of floppy molecules are rough. All the methods share these terms, and the spin–orbit shift.", "charges_and_bond_orders": "Intrinsic charges and spin populations come from the DFT code's own form of intrinsic atomic orbitals, and bond orders are Wiberg–Mayer indices in similar orbitals.", "spin_orbit_coupling": "Its shift is that of self-consistent two-component PBE0, in a triple-zeta basis with spin–orbit core potentials on heavy atoms. A light degenerate radical has its first-order lowering instead, and a free F, Cl or Br atom has its hydride's shift plus that lowering (an atom's from the DFT code's built-in PBE atom)."}, "check_against_measurements": "This reaction counts as unchecked, as the check had too few cases like it. On 20 measured enthalpies of splitting dimers (halides of Li, Na, K, Al, Ga, In, Sn and Fe, and Al2Me6), ωB97M-V is off by a mean of 5 kJ/mol (3.1%), and passes the marks that were set beforehand.", "check_of_the_search": "Of 139 random reactions that were searched again, with 2.5 times the effort and other random starts, 0 of 263 species and 2 of 32 saddles came out over 4 kJ/mol lower. The largest fall in a barrier was 41 kJ/mol (13%). The reaction enthalpies moved by a mean of 0.1 kJ/mol (0.04%). That leaves out 1 whose repeat hadn't ended.", "products_less_reactants": {"enthalpy_at_298_K_kJ_per_mol": {"ωB97M-V": 81.2, "PBE0-D3(BJ)": 78.7, "r²SCAN-D4": 63.7, "ωB97M(2)": 90.4}, "agreement": "The 4 values agree on its sign. They span 27 kJ/mol, or 33% of ωB97M-V's.", "its_parts_kJ_per_mol": {"ωB97M-V electronic energy": 89.6, "spin–orbit shift": -0.1, "PBE0-D3(BJ) zero-point energy": -13.3, "heating to 298 K": 5.0}, "PBE0-D3(BJ)_entropy_at_298_K_J_per_mol_K": 238, "ωB97M-V_Gibbs_energy_at_1_bar_kJ_per_mol": {"298 K": 10, "500 K": -35, "700 K": -78}, "D3(BJ)_dispersion's_part_of_PBE0's_value_kJ_per_mol": 49.9}, "ceilings_on_the_rate": {"method": "A rough ceiling, as no path was searched: the equilibrium constant, times the rate at which the two products would rejoin if every collision of hard spheres 5 Å across did so, and at most kT/h. A barrier to rejoining, a change of spin or the need to line up makes the real rate lower, perhaps by powers of ten. It's the forward rate alone, in the high-pressure limit, so a small molecule at a reactor's pressure can be far slower, and a surface far faster. The rates aren't checked against measurements, and an error of 10 kJ/mol changes one 8-fold at 300 °C. The methods share their entropies, whose error can be tenfold too, and isn't in the spread.", "200 °C": {"log10_of_the_rate_per_s": {"ωB97M-V": 12.5, "PBE0-D3(BJ)": 12.8, "r²SCAN-D4": 13.0, "ωB97M(2)": 11.5}, "spread_across_methods_in_powers_of_ten": 1.5, "at the cap that kT/h sets": ["r²SCAN-D4"], "in_ωB97M-V": {"set_by": "the products' parting", "ΔH_kJ_per_mol": 79, "log10_of_the_prefactor_of_exp(−ΔH/RT)_per_s": 21.3}}, "300 °C": {"log10_of_the_rate_per_s": {"ωB97M-V": 13.1, "PBE0-D3(BJ)": 13.1, "r²SCAN-D4": 13.1, "ωB97M(2)": 13.1}, "spread_across_methods_in_powers_of_ten": 0.0, "at the cap that kT/h sets": ["ωB97M-V", "PBE0-D3(BJ)", "r²SCAN-D4"]}, "400 °C": "In every method it's at the cap that kT/h sets, 10^13.1 per s, so the energies don't limit it."}, "species": [{"species": "[Zr(vinyl)4]2", "name": "tetravinylzirconium dimer", "formula": "C16H24Zr2", "spin": "singlet", "starts_relaxed": {"by the learned potential": 144, "by DFT, until clearly higher": 4}, "in_PBE0-D3(BJ)": {"bonds_to_the_centre": [{"ligand": "vinyl", "count": 1, "distances_Å": {"Zr–C": 2.178}, "bond_order": 0.83, "relaxed_force_constant_N_per_m": 206, "ligand's_intrinsic_charge_e": -0.25}, {"ligand": "vinyl", "count": 1, "binds": "bridging", "distances_Å": {"Zr–C": [2.43, 2.438]}, "sum_of_those_bonds'_orders": 0.86, "ligand's_intrinsic_charge_e": -0.32}, {"ligand": "vinyl", "count": 2, "distances_Å": {"Zr–C": 2.207}, "bond_order": 0.76, "relaxed_force_constant_N_per_m": 191, "ligand's_intrinsic_charge_e": -0.28}, {"ligand": "vinyl", "count": 1, "binds": "bridging", "distances_Å": {"Zr–C": [2.248, 2.704]}, "sum_of_those_bonds'_orders": 0.83, "ligand's_intrinsic_charge_e": -0.25}, {"ligand": "vinyl", "count": 2, "distances_Å": {"Zr–C": 2.26}, "bond_order": 0.75, "relaxed_force_constant_N_per_m": 154, "ligand's_intrinsic_charge_e": -0.4}, {"ligand": "vinyl", "count": 1, "binds": "bridging", "distances_Å": {"Zr–C": [2.36, 2.515]}, "sum_of_those_bonds'_orders": 0.87, "ligand's_intrinsic_charge_e": -0.3}], "angles_degrees": {"C–Zr–C": [78, 79, 81, 83, 96, 103, 110, 124, 132, 156]}, "distance_between_the_centres_Å": 3.209, "bond_order_between_the_centres": 0.14, "centre's_charge_e": {"intrinsic": 1.18, "Bader": 2.18}, "dipole_moment_D": 2.47, "highest_filled_level_eV": -6.43, "orbital_gap_eV": 4.57, "zero_point_energy_kJ_per_mol": 864.7, "entropy_at_298_K_J_per_mol_K": 748, "strongest_harmonic_infrared_bands_[cm⁻¹,km/mol]": [[370, 104], [417, 124], [484, 91], [559, 106], [3092, 101]], "atoms_Å": "Zr 0.000 0.000 0.000; C -3.722 -0.667 -3.679; C -3.139 -1.068 -2.554; H -4.637 -1.049 -4.128; H -3.291 0.150 -4.294; H -3.566 -1.870 -1.959; C 1.204 1.786 -2.530; C 0.168 1.757 -1.682; H 1.700 2.711 -2.822; H 1.604 0.884 -2.984; H -0.129 2.743 -1.317; C 0.160 -1.831 1.829; C -0.997 -1.278 1.497; H 0.345 -2.649 2.523; H 1.118 -1.458 1.402; H -1.932 -1.624 1.926; C 1.414 -1.427 -1.487; C 0.123 -1.337 -1.803; H 1.943 -0.646 -0.890; H 2.098 -2.226 -1.760; H -0.319 -2.134 -2.390; Zr -1.639 0.502 -2.713; C -0.134 0.587 -5.468; C -0.482 -0.264 -4.497; H -0.272 1.662 -5.373; H 0.297 0.267 -6.418; H -0.301 -1.319 -4.716; C -1.937 3.529 -3.735; C -2.604 2.465 -3.277; H -0.851 3.545 -3.800; H -2.428 4.443 -4.071; H -3.692 2.583 -3.249; C 0.578 1.823 1.782; C 1.500 1.275 0.996; H 0.709 2.662 2.464; H -0.465 1.448 1.799; H 2.513 1.665 0.997; C -2.674 1.862 -0.174; C -2.270 0.586 -0.279; H -2.030 2.704 -0.407; H -3.679 2.134 0.149; H -3.020 -0.151 -0.001"}}, {"species": "Zr(vinyl)4", "name": "tetravinylzirconium", "formula": "C8H12Zr", "spin": "singlet", "starts_relaxed": {"by the learned potential": 52, "by DFT, until clearly higher": 3}, "in_PBE0-D3(BJ)": {"bonds_to_the_centre": [{"ligand": "vinyl", "count": 4, "distances_Å": {"Zr–C": 2.191}, "bond_order": 0.84, "relaxed_force_constant_N_per_m": 173, "ligand's_intrinsic_charge_e": -0.32}], "angles_degrees": {"C–Zr–C": [107, 110, 111]}, "centre's_charge_e": {"intrinsic": 1.28, "Bader": 2.23}, "dipole_moment_D": 0.01, "highest_filled_level_eV": -7.09, "orbital_gap_eV": 5.92, "zero_point_energy_kJ_per_mol": 425.7, "entropy_at_298_K_J_per_mol_K": 493, "strongest_harmonic_infrared_bands_[cm⁻¹,km/mol]": [[546, 288], [970, 130], [1042, 70], [1436, 60], [3119, 124]], "atoms_Å": "Zr 0.000 0.000 0.000; C -0.226 2.507 1.093; C 0.504 1.480 1.535; H -0.915 2.402 0.243; H -0.221 3.513 1.511; H 1.167 1.634 2.383; C -0.164 -0.172 -2.738; C 0.368 0.808 -2.004; H -0.527 -1.103 -2.281; H -0.285 -0.158 -3.821; H 0.720 1.706 -2.506; C 2.457 -1.217 0.199; C 1.250 -1.787 0.219; H 2.586 -0.143 0.002; H 3.404 -1.732 0.363; H 1.178 -2.854 0.412; C -2.055 -1.125 1.432; C -2.118 -0.502 0.253; H -1.123 -1.168 2.013; H -2.883 -1.633 1.926; H -3.066 -0.485 -0.280"}}], "notes_on_the_results": {"remarks": ["The dimer is bridged by 3 vinyl."]}, "run_times": ["search over shapes, conformers and spins, with the learned potential OrbMol-v2, 2 runs (21 to 42 atoms): 543 to 2,395 s each on 4 vCPUs (AMD EPYC).", "PBE0-D3(BJ) relaxations and vibrations, in the DFT code (42 atoms): 5,754 s on 16 vCPUs (AMD EPYC).", "single points in four functionals, with PBE0's charges and bond orders, in the DFT code, 2 runs (42 atoms): 606 to 1,066 s each on 16 vCPUs (AMD EPYC, Intel Xeon).", "PBE0-D3(BJ) relaxation along soft imaginary modes, and vibrations, in the DFT code (42 atoms): 13,839 s on 16 vCPUs (Intel Xeon).", "PBE0-D3(BJ) relaxations and vibrations, in the DFT code (21 atoms): 313 s on 8 vCPUs (AMD EPYC).", "single points in four functionals, with PBE0's charges and bond orders, in the DFT code (21 atoms): 163 s on 8 vCPUs (AMD EPYC).", "PBE0 single points without and with spin–orbit coupling, in the DFT code (42 atoms): 141 s on 16 vCPUs (Intel Xeon).", "PBE0 single points without and with spin–orbit coupling, in the DFT code (21 atoms): 17 s on 8 vCPUs (AMD EPYC)."]}